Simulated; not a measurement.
{"formula": "MoS2", "space_group": "P-6m2", "property": "electronic permittivity and Born charges", "method": {"name": "HSE06 perturbation theory, with the ions held, on the structure from r²SCAN+rVV10", "program": "dft", "known_error": "In our tests of HSE06 on 19 crystals without moments, the electronic permittivity was typically 2% from the measured one, and at worst 35% too low."}, "notes": ["The indices and the reflectance, at normal incidence, hold well below the gap and above the vibrations, and the polarisability is by Clausius and Mossotti's relation. A single permittivity is a mean over directions, and the single index and the reflectance follow from the mean electronic permittivity. The principal indices are listed lowest first, and the birefringence is their spread.", "Tensors have x along a and y in the plane of a and b, and a Born tensor is that of the atom at its site's listed position, with a row for each direction of the field.", "The structure's stability wasn't tested in HSE06.", "The remaining notes are on the crystal's structure and ground state.", "The gap in r²SCAN+rVV10 is typically 20 to 30% too narrow, by our tests."], "caution": "Some of these results are doubtful; see the notes after them.", "values": {"electronic_permittivity": 9.95, "refractive_index": 3.15, "principal_refractive_indices": [1.978, 3.601, 3.601], "birefringence": 1.624, "reflectance_below_the_gap": 0.269, "electronic_polarisability_Å3_per_formula_unit": 10.6, "electronic_permittivity_tensor": [[13.0, 0, 0], [0, 13.0, 0], [0, 0, 3.91]], "born_charges_e": [{"site": "Mo", "mean": -0.75, "tensor": [[-0.99, 0, 0], [0, -0.99, 0], [0, 0, -0.27]]}, {"site": "S", "mean": 0.37, "tensor": [[0.49, 0, 0], [0, 0.49, 0], [0, 0, 0.14]]}]}, "measured": ["Measured on MoS2 (2H, P63/mmc): electronic permittivity 15.2 (in the basal plane, infrared reflectivity).", "Measured on MoS2 (2H, P63/mmc): electronic permittivity 6.25 (single crystal, along c, 298 K, infrared reflectance).", "Measured on MoS2 (molybdenite, P63/mmc): refractive index 4.7 (at 589.3 nm).", "Measured on MoS2 (hexagonal, P63/mmc): refractive index 4.7 (at 589 nm, single value for anisotropic crystal).", "Measured on MoS2 (layered, uniaxial, P63/mmc): size of the birefringence 1.34 (at 1550 nm, optically negative, spectroscopic ellipsometry)."], "structure": {"cell": {"a": 3.171, "c": 6.81}, "sites": [["Mo", "1a", 0, 0, 0], ["S", "2h", "1/3", "2/3", 0.2285]], "relaxed_in": "r²SCAN+rVV10", "starting_structure": "a calculated one from the Alexandria database"}, "ground_state": {"method": "r²SCAN+rVV10", "program": "dft", "energy_above_hull_meV_per_atom": 25, "magnetic_order": "none"}, "notes_on_the_results": {"notes": ["Where the gap without exact exchange is narrow or closed, as it is here, HSE06's electronic permittivity can be far off.", "The remaining notes are on the crystal's structure and ground state.", "In a separate calculation of its elastic constants at 0 K, a strain lowered the structure's energy, so it came out mechanically unstable. These values are for it undistorted.", "The crystal lies 25 meV per atom above another structure of this formula, a measured one (COD 1531960) in space group P6_3/mmc."]}, "run_times": {"this_property": ["HSE06 single point (3 atoms, 108 k-points): 6 s on 16 vCPUs (AMD EPYC).", "HSE06 DFPT permittivity and Born charges with their ground state (3 atoms, 108 k-points, 864-point k-mesh for the field's response in a reduced basis, 2,592-point k-mesh for the sum of the electric susceptibility, 32-point k-mesh for the exact exchange in that response): 2.2 min on 16 vCPUs (AMD EPYC).", "Together these used 37 vCPU-minutes."]}}